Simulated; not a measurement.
{"formula": "TiRh3", "space_group": "Pm-3m", "property": "relaxed structure and ground state", "method": {"name": "r²SCAN+D3", "program": "dft", "in_general": "The crystal is relaxed with density functional theory in a plane-wave PAW code, using r²SCAN+D3, with spin. That is r²SCAN, a meta-GGA functional, with the D3(BJ) correction for dispersion forces. DFT starts from a learned potential's guess (PET-MAD or PET-OMat) where that lies near the starting structure, and from the starting structure too where the guess goes far. A few collinear magnetic orders are tried wherever a moment survives, and the relaxation keeps the starting symmetry unless such an order lowers it. All this is at 0 K, for perfectly ordered crystals, without zero-point energy, spin–orbit coupling or a Hubbard U. D3 adds an attraction between pairs of atoms, whose strength goes by their elements and their numbers of neighbours. It is used with Becke–Johnson damping and without its three-body term. D4 has one, but its pair terms differ too, since they depend on charges and have other fitted numbers. In the binding between layers, chains or molecules, that difference outweighed the triples in about half of 38 crystals that we compared. For some elements the pairs' strength can change abruptly with the number of neighbours, which put steps of up to 75 meV per atom in the energies of their measured crystals as we scaled the cells. Such steps turned up with Cr, Mn, Fe, Co, Ni, Ge, Mo, Tc, Ru, Pd, In, Sn, W, Re, Tl and Pb, though seldom with some of them."}, "values": {"volume_Å3_per_atom": 13.74, "density_g_per_cm3": 10.77, "formation_energy_eV_per_atom": -0.682, "band_gap_eV": 0.0, "magnetic_order": "none"}, "structure": {"cell": {"a": 3.802}, "sites": [["Ti", "1a", 0, 0, 0], ["Rh", "3c", 0, 0.5, 0.5]], "relaxed_in": "r²SCAN+D3", "starting_structure": "a measured one from the Crystallography Open Database", "before_relaxation": {"space_group": "Pm-3m", "cell": {"a": 3.822}, "sites": [["Ti", "1a", 0, 0, 0], ["Rh", "3c", 0, 0.5, 0.5]]}}, "measured": ["Measured at an unlisted temperature: a = 3.822 Å (Transactions of the American Institute of Mining, Metallurgical and Petroleum Engineers 215, 976, 1959; COD 1537861). The relaxed volume is 1.6% smaller."], "notes_on_the_results": {"notes": ["Relaxed TiRh₃: space group Pm-3m, 4 atoms in the primitive cell, 13.74 Å³ per atom, 10.77 g/cm³", "Neighbours: Ti has 12 Rh at 2.69 Å [cuboctahedron]. Rh has 4 Ti at 2.69 Å and 8 Rh at 2.69 Å [cuboctahedron]. The shortest Ti–Ti distance is 3.80 Å.", "Formation energy: −0.682 eV per atom, from ω-Ti (space group P6/mmm; r²SCAN+D3 puts this form 22 meV per atom lower than hcp Ti) and fcc Rh (space group Fm-3m).", "Magnetism: no moments. No lower state came from starting with parallel or opposed spins.", "Band gap (r²SCAN+D3): none, so it is a metal. The density of states at the Fermi level, averaged over about 0.1 eV, is 0.81 per eV per atom."]}, "run_times": {"this_calculation": ["r²SCAN+D3 single point, 12 runs: from 3 s (4 atoms, 9×9×9 k-mesh, light settings) to 32 s (8 atoms, 432 k-points, spin-polarised, light settings) on 4 vCPUs (Intel Xeon), summing to 2.2 min.", "r²SCAN+D3 relaxation, 2 runs (4 atoms): 4 s (686 k-points, 5 steps) and 8 s (4,000 k-points, 4 steps) on 4 vCPUs (Intel Xeon).", "r²SCAN+D3 single point with band energies (4 atoms, 864 k-points, bands at 140 k-points): 7 s on 4 vCPUs (Intel Xeon).", "s-dftd3, D3 dispersion energies at several volumes (4 atoms): 1 s on 4 vCPUs (AMD EPYC).", "Together these used 10 vCPU-minutes."]}}